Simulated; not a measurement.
{"formula": "V2W3Mo", "space_group": "C2/m", "property": "orbital make-up of the electronic states", "method": {"name": "r²SCAN, with Löwdin's projections of the states", "program": "our DFT code", "known_error": "In our tests on 61 crystals, our DFT code and VASP agreed within 0.05 eV on a centre and 1 point on a share nine times in ten, but another choice of orbitals often changes a share by 10 to 60% of itself, and typically moves a centre by 0.1 eV, or by 0.3 for an early metal's d and 0.7 for a metal's p."}, "notes": ["Our DFT code projects the states on free atoms' orbitals, made orthogonal by Löwdin's method, and our own script averages over energy, so counts and shares are approximate.", "A shell's centre is the mean energy of the middle 80% of its filled states, over all its element's atoms, and its marks are the means around their 10% and 90% points. Its count includes its share of the bonds, so a formally empty shell has one too.", "Energies are from the Fermi level, and states are counted down to −17 eV. A shell may have gaps between its marks, so its centre is a mean and needn't be a level. Weight in a distant band can pull a mark far out, and the centre too.", "Densities of states are of both spins, and are converged to about 5%, except beside narrow peaks and in dips. Those at the Fermi level are averaged over about 0.1 eV, so beside a steep edge they take in its tail.", "The rest of the states lies in shells that aren't named, such as most elements' outer s, or in no orbital, as between the atoms. Most metals' empty p shells aren't projected on, so their neighbours' counts and shares take in part of that weight.", "These states are calculated without spin–orbit coupling, which would split W 5d."], "structure": {"cell": {"a": 15.81, "b": 3.107, "c": 8.75, "beta": 123.38}, "sites": [["V", "4i", 0.0845, 0, 0.2085], ["V", "4i", 0.2502, 0, 0.6218], ["W", "4i", 0.0826, 0, 0.7084], ["W", "4i", 0.2482, 0, 0.1271], ["W", "4i", 0.4134, 0, 0.5427], ["Mo", "4i", 0.4178, 0, 0.0387]], "relaxed_in": "r²SCAN", "starting_structure": "a calculated one from the Alexandria database"}, "values": {"filled_shells": {"V 3d": {"electrons_per_atom": 3.9, "centre_eV": -1.54, "lower_mark_eV": -3.5, "upper_mark_eV": -0.4}, "W 5d": {"electrons_per_atom": 5.0, "centre_eV": -2.7, "lower_mark_eV": -4.8, "upper_mark_eV": -0.8}, "Mo 4d": {"electrons_per_atom": 5.3, "centre_eV": -2.46, "lower_mark_eV": -4.5, "upper_mark_eV": -0.8}}, "states_at_the_fermi_level_per_eV_per_atom": 0.48, "mean_states_per_eV_per_atom_in_ranges_from_the_fermi_level": {"−1.5 to 0 eV": 1.2, "−0.3 to 0 eV": 0.58, "0 to 0.3 eV": 0.43, "0 to 1.5 eV": 0.57}, "shares_at_the_fermi_level_percent": {"V 3d": 41, "W 5d": 29, "Mo 4d": 11, "the rest": 20}, "states_at_the_fermi_level_per_eV_per_atom_of_its_element": {"V 3d": 0.59, "W 5d": 0.28, "Mo 4d": 0.31}}, "ground_state": {"method": "r²SCAN", "program": "our DFT code", "energy_above_hull_meV_per_atom": 26, "magnetic_order": "none"}, "notes_on_the_results": {"notes": ["Within 1.5 eV of the Fermi level the density of states, per eV and atom and averaged over about 0.1 eV, is highest (1.62) at −1.15 eV. It stays above half of that from −2.88 to −0.33 eV, which reaches beyond those 1.5 eV. Within 1.5 eV of the Fermi level it is lowest (0.40) at +0.25 eV."]}, "run_times": {"this_property": ["Our DFT code, r²SCAN single point with density of states (12 atoms, 12×12×12 k-mesh, 22×22×22 k-mesh for the density of states): 4.4 min on 16 vCPUs (AMD EPYC)."]}}